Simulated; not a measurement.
{"formula": "K3LiP2O7", "space_group": "C222_1", "property": "Pockels effect", "method": {"name": "r²SCAN perturbation theory for χ⁽²⁾, the Raman tensors, the Born charges and the vibrations at Γ, in a clamped cell at 0 K and at low optical frequency", "program": "The DFT code, with our own scripts for combining those by Veithen, Gonze and Ghosez's formula", "known_error": "In our tests on ten bulk crystals with gaps over 1.5 eV in r²SCAN, a main entry was typically 16% from the measured one and 0.6 to 1.3 times it, but three or four times off against films of AlN and GaN, and other entries were rougher."}, "notes": ["r is in Voigt's notation, with x, y and z along a, b and c. Symmetry gives the entries that aren't listed, and all change sign in the inverted crystal.", "Each largest value is over all polarisations of the light and directions of the field. The field's sense, which isn't given, is the one that makes r positive, and its parts' signs follow that.", "A field E changes the refractive index n by −n³rE/2.", "The remaining notes are on the crystal's structure and ground state.", "The gap in r²SCAN is typically 20 to 30% too narrow, by our tests."], "caution": "Some of these results are doubtful; see the notes after them.", "structure": {"cell": {"a": 6.051, "b": 9.304, "c": 13.319}, "sites": [["K", "4a", 0.1345, 0, 0], ["K", "8c", 0.1201, 0.3437, 0.1234], ["Li", "4b", 0, 0.9892, 0.25], ["P", "8c", 0.134, 0.3078, 0.8447], ["O", "4b", 0, 0.6223, 0.25], ["O", "8c", 0.0192, 0.3235, 0.5659], ["O", "8c", 0.1577, 0.1001, 0.3523], ["O", "8c", 0.1865, 0.1521, 0.8187]], "relaxed_in": "r²SCAN", "starting_structure": "a calculated one from the Materials Project"}, "values": {"largest_r_pm_per_V": 0.28, "largest_n3r_pm_per_V": 0.99, "largest_n3r_over_the_permittivity_along_the_field_pm_per_V": 0.17, "of_the_largest_r": {"light_polarised": "at θ = 45° from z and φ = 90° from x", "field": "along a", "electrons_part_pm_per_V": -0.03, "ions_part_pm_per_V": 0.31, "clamped_permittivity_along_the_field": 5.89, "vibrations_that_give_most": [{"frequency_cm-1": 37, "part_pm_per_V": 0.32, "kinetic_energy": "74% on O and 24% on K"}, {"frequency_cm-1": 191, "part_pm_per_V": -0.1, "kinetic_energy": "64% on K and 29% on O"}, {"frequency_cm-1": 126, "part_pm_per_V": -0.1, "kinetic_energy": "86% on K"}]}, "r_pm_per_V": {"r41": 0.28, "r52": -0.19, "r63": 0.15}, "electrons_parts_pm_per_V": {"r41": -0.03, "r52": -0.03, "r63": -0.03}, "ions_parts_pm_per_V": {"r41": 0.31, "r52": -0.17, "r63": 0.18}, "refractive_indices_for_light_polarised": {"along a": 1.53, "along b": 1.519, "along c": 1.53}}, "ground_state": {"method": "r²SCAN", "program": "dft", "energy_above_hull_meV_per_atom": 0, "magnetic_order": "none"}, "notes_on_the_results": {"notes": ["The electrons' response keeps r²SCAN's own gap, which is about 5.8 eV on its k-mesh, though a mesh can miss the band edges. The cell is clamped, as above its acoustic resonances, so the part that a piezoelectric strain adds is left out.", "With the force constants stiffer by an assumed error of 0.06 eV/Å², the largest r would be about 0.16 pm/V. With them as much softer, it could change far more.", "The product n³r is largest for about the same light and field as r.", "The ratio of n³r to the clamped permittivity along the field is largest for about the same light and field as r."]}, "run_times": {"this_property": ["r²SCAN DFPT Raman tensors and χ⁽²⁾ with their ground state (26 atoms, 18 k-points, 32-point k-mesh for the density and further k-points of its own for the field's response): 68 s on 16 vCPUs (Intel Xeon).", "r²SCAN DFPT Γ-point phonons, permittivity and Born charges with their ground state (26 atoms, 24 k-points, further k-points of its own for the field's response): 2.3 min on 16 vCPUs (Intel Xeon).", "Together these used 55 vCPU-minutes."]}}